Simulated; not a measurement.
{"formula": "Cs2RbInO3", "space_group": "C2/m", "property": "effective masses", "method": {"name": "r²SCAN+rVV10 without spin–orbit coupling or phonons, as the bare bands' conductivity masses, averaged over each edge's carriers at 300 K", "program": "The DFT code and BoltzTraP2 26.3.1", "known_error": "We have no test on bands as narrow as its holes', whose masses depend strongly on the functional, and whose real carriers often hop as small polarons, while in our tests the electrons' masses of 12 semiconductors were 8% off HSE06's."}, "notes": ["A carrier's mass is the harmonic mean over directions.", "The distance to the next band is the least at one k-point, among the states within 0.1 eV of the edge.", "A density-of-states mass gives the effective density of states at 300 K, and can lie under the conductivity mass where a band isn't parabolic.", "The remaining notes are on the crystal's structure and ground state.", "The gap in r²SCAN+rVV10 is typically 20 to 30% too narrow, by our tests."], "structure": {"cell": {"a": 7.573, "b": 12.217, "c": 7.274, "beta": 101.8}, "sites": [["Cs", "4g", 0, 0.195, 0], ["Cs", "4h", 0, 0.268, 0.5], ["Rb", "4i", 0.3687, 0, 0.1444], ["In", "4i", 0.1718, 0, 0.6534], ["O", "4i", 0.1111, 0, 0.3549], ["O", "8j", 0.1992, 0.3646, 0.2219]], "relaxed_in": "r²SCAN+rVV10", "starting_structure": "a calculated one, made by putting other elements into a structure from the Materials Project or the Crystallography Open Database and relaxing it with the learned potential PET-OMat"}, "values": {"electron_mass_mₑ": 0.43, "electron_masses_by_direction_mₑ": {"along b": 0.38, "at 5° from [101]": 0.39, "at 3° from [10−1]": 0.55}, "electron_density_of_states_mass_mₑ": 0.43, "effective_density_of_conduction_states_at_300_K_per_cm3": 7e+18, "conduction_bottom_at": "Γ", "distance_to_the_next_conduction_band_eV": 1.97, "hole_mass_mₑ": 5.6, "hole_masses_by_direction_mₑ": {"at 14° from [10−1]": 4.1, "along b": 5.4, "at 16° from [101]": 9.4}, "hole_density_of_states_mass_mₑ": 4.7, "effective_density_of_valence_states_at_300_K_per_cm3": 2.6e+20, "valence_top_at": "Γ", "distance_to_the_next_valence_band_eV": 0.01}, "ground_state": {"method": "r²SCAN+rVV10", "program": "dft", "energy_above_hull_meV_per_atom": 2, "magnetic_order": "none"}, "run_times": {"this_property": ["r²SCAN+rVV10 single point with band energies, 6 runs (14 atoms, 30 k-points): from 7 s (bands at 37 k-points) to 35 s (bands at 320 k-points) on 16 vCPUs, summing to 98 s.", "BoltzTraP2, band interpolation and Boltzmann transport (14 atoms, 9 bands, 506 irreducible k-points): 28 s on 4 vCPUs (AMD EPYC).", "Together these used 28 vCPU-minutes."]}}